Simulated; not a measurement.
{"formula": "NpOF4", "space_group": "I4/m", "property": "band gap", "method": {"name": "HSE06, without phonons or spin–orbit coupling", "program": "dft", "known_error": "We have no test on such magnets, and in our tests on four magnetic dioxides of actinides HSE06 missed the measured gap by 0.3 eV on average."}, "notes": ["Whether the gap is direct is judged in the zone of the magnetic cell, which is 4 times as large as the crystal's primitive cell and folds its bands.", "Spin–orbit coupling, which is left out, splits a partly filled f shell, and may change this gap markedly.", "The remaining notes are on the crystal's structure and ground state.", "A partly filled 5f shell has several states in r²SCAN, and a calculation can end in one that is up to 0.1 eV per atom above the lowest, with another gap and another ranking of the magnetic orders.", "The ground state's moments on neptunium are the spins alone, without the orbital moments that spin–orbit coupling brings. The real moments on neptunium, and their order, may be quite different, or they may vanish.", "r²SCAN puts the filled 5f levels of neptunium too high and the empty ones too low, so the real gap may be much wider than r²SCAN's, as it was by 1.5 to 2 eV in our tests of three dioxides.", "r²SCAN+rVV10 can choose the wrong magnetic order, or give one to a crystal that really has none."], "values": {"band_gap_eV": 3.91, "gap_type": "direct", "least_direct_gap_eV": 3.91, "band_gap_with_spin_orbit_eV": null}, "structure": {"cell": {"a": 6.513, "c": 4.07}, "sites": [["Np", "2a", 0, 0, 0], ["O", "2b", 0, 0, 0.5], ["F", "8h", 0.0984, 0.2907, 0]], "relaxed_in": "r²SCAN+rVV10", "starting_structure": "a calculated one from the Alexandria database"}, "ground_state": {"method": "r²SCAN+rVV10", "program": "dft", "energy_above_hull_meV_per_atom": 107, "band_gap_eV": 2.02, "band_gap_with_spin_orbit_eV": 1.66, "magnetic_order": "antiferromagnetic"}, "notes_on_the_results": {"notes": ["HSE06 with spin–orbit coupling isn't set up here for magnets. The change that the coupling makes in r²SCAN+rVV10 would leave a gap of 3.55 eV, but what it does to this partly filled shell there needn't hold in HSE06."]}, "run_times": {"this_property": ["HSE06 single point with band energies, 2 runs (24 atoms, 3×3×3 k-mesh, bands at 4 k-points, spin-polarised): 2.9 to 4.0 min each on 16 vCPUs.", "PBEsol+U single point, 2 runs (24 atoms, 2×2×2 k-mesh, spin-polarised): 8 to 21 s each on 4 vCPUs.", "PBEsol+U search for the lowest filling of the orbitals (24 atoms, 2×2×2 k-mesh, spin-polarised, light settings): 16 s on 4 vCPUs (Intel Xeon).", "Together these used 1.9 vCPU-hours."]}}